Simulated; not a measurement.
{"property": "how strain changes a point defect's energies", "host": "zinc-blende CdTe", "formula": "CdTe", "defect": "Na on a site of Cd paired with P on a site of Te", "symbol": "Na_Cd–P_Te", "method": "Plane-wave PAW DFT, in a supercell of 256 sites with one k-point away from Γ, Gaussian smearing of 0.01 eV and no symmetry, at 0 K and without vibrations, dispersion or spin–orbit coupling. Each charge starts from its own lowest site, structure and spin, which a search of many sites, rebonded shapes and random moves had found in r²SCAN and HSE06, without strain and with an older build. HSE06 relaxed the atoms to 0.005 eV/Å without strain, and to 0.01 at each strain of the series. DD-r²SCAN and r²SCAN each moved the atoms again, without strain. Each method has its own lattice and elastic constants, and its cutoff's middle is 390 eV in HSE06, 450 eV in DD-r²SCAN and 450 eV in r²SCAN. DD-r²SCAN is a dielectric-dependent global hybrid on r²SCAN, whose 13.3% of exact exchange is the inverse of r²SCAN's optical permittivity. Each relaxed cell was searched for lower electronic states, with an open shell's net spin held. A strained one starts from the unstrained structure and magnetic order, so another form may come lower under strain. Dipoles come from the stress less the perfect supercell's, averaged over the defect's own symmetry. Charged formation energies have Kumagai and Oba's correction, with r²SCAN's static permittivity and its slope in the strain. Their dipoles take the band edge's own slope, in place of the program's estimated offset.", "known_error": "Against measurements, and as a share of their mean size, HSE06 missed the volumes of 12 dopants in Si, Ge, GaAs and diamond by 20% on average, the pressure shifts of 16 levels in Si, Ge, GaAs and InP by 19%, and the traceless dipoles of 6 defects in Si and diamond by 26%, with every clear sign right. Most of those levels' shifts are largely the band's own. No other host was checked, and so no oxide or nitride.", "definitions": "Strain and stress are positive in tension. The conventional cell's a lies along x and its b in the plane of x and y, and tensors are listed as xx, yy, zz, yz, xz and xy. The elastic dipole is minus the formation energy's slope in the strain, with the atoms' chemical potentials fixed. The relaxation volume is that energy's slope in the pressure, where 1 Å³ is 6.24 meV/GPa. It's the crystal's change of volume at a fixed number of sites. An atom's listed neighbours are only its nearest, and may leave out bonds that are over about a tenth longer. A charged defect's values depend on where its electrons go, and have the Fermi level tied to the valence band's top unless they name the conduction band. Where a strain splits either edge, dipoles and slopes take its mean, while the series takes the highest valence state and the lowest conduction one. Under biaxial strain the crystal is a film on the named plane with a free face, and under uniaxial stress a bar along the named direction with free sides, both by linear elasticity. Slopes are for the printed orientation under each equivalent plane or direction. The series takes at each sign the one that lowers the energy most, as if the defect could turn. Each charge is oriented and turned by itself, so the difference of two charges' printed slopes needn't be a level's.", "notes": ["At the charge -2: In the search this pair lay above its separated parts at every Fermi level, so it isn't bound, and would last only while they can't move.", "By the search it can also take the charge 0 and +2, at which it wasn't strained."], "host_crystal": {"space_group": "F-43m", "a_b_c_Å": {"HSE06": [6.564, 6.564, 6.564], "DD-r²SCAN": [6.542, 6.542, 6.542], "r²SCAN": [6.557, 6.557, 6.557]}, "volume_per_atom_Å3": {"HSE06": 35.35, "DD-r²SCAN": 34.99, "r²SCAN": 35.25}, "bulk_modulus_GPa": {"HSE06": 40, "DD-r²SCAN": 42, "r²SCAN": 40}, "elastic_constants_in_HSE06_GPa": {"C11": 52, "C12": 33, "C44": 20}, "band_gap_eV": {"HSE06": 1.5, "DD-r²SCAN": 1.83, "r²SCAN": 1.17}, "gap_under_pressure_meV_per_GPa": {"HSE06": 86.0, "DD-r²SCAN": 83.7, "r²SCAN": 79.7}, "dipole_to_add_per_unit_charge_for_the_conduction_band_in_HSE06_eV": [3.4, 3.4, 3.4, 0.0, 0.0, 0.0]}, "states": [{"charge": -1, "net_spin_μB": 1, "structure_in_HSE06": {"point_group_within_0.04_Å": "3m", "in_words": "One Na has 1 P at 2.94 Å and 3 Te at 3.01 Å, and lies 0.42 Å from a site of Cd, which in the perfect crystal has 4 neighbours at a mean 2.84 Å. One P has 3 Cd at 2.55 Å and 1 Na at 2.94 Å, and lies 0.52 Å from a site of Te, which in the perfect crystal has 4 neighbours at a mean 2.84 Å. The largest moments, in μB, are 0.72 on P.", "nearest_atoms_Å": ["Na -0.85 0.85 -0.85", "P 0.85 -0.85 0.85", "Cd -0.98 -2.10 2.10", "Cd 2.10 -2.10 -0.98", "Cd 2.10 0.98 2.10", "Te -2.73 -0.57 -2.73", "Te 0.57 2.73 -2.73", "Te -2.73 2.73 0.57"]}, "Bader_charges_and_volumes_in_HSE06": "Na +0.83 e and 11.2 Å³; P -0.73 e and 37.4 Å³; the perfect host's Cd +0.63 e and 24.9 Å³; the perfect host's Te -0.63 e and 45.7 Å³", "elastic_dipole_eV": {"HSE06": [-2.5, -2.5, -2.5, 0.0, 0.0, 0.0], "DD-r²SCAN": [-2.8, -2.8, -2.8, 0.1, -0.1, 0.1], "r²SCAN": [-3.0, -3.0, -3.0, 0.1, -0.1, 0.1]}, "relaxation_volume_Å3": {"HSE06": -10.1, "DD-r²SCAN": -10.8, "r²SCAN": -12.1}, "relaxation_volume_with_the_Fermi_level_at_the_conduction_band_Å3": {"HSE06": -23.9, "DD-r²SCAN": -24.3, "r²SCAN": -24.8}, "slopes_of_the_formation_energy": {"meV_per_%_of_biaxial_strain": {"(0 0 1), (0 1 0), (1 0 0)": {"HSE06": 18, "DD-r²SCAN": 19, "r²SCAN": 20}}, "meV_per_%_of_strain_under_uniaxial_stress": {"[1 1 0], [1 -1 0], [1 0 -1], [0 1 1], [0 1 -1], [1 0 1]": {"HSE06": 9, "DD-r²SCAN": 9, "r²SCAN": 10}}}}, {"charge": -2, "net_spin_μB": 0, "structure_in_HSE06": {"point_group_within_0.04_Å": "3m", "in_words": "One Na has 1 P at 2.69 Å and 3 Te at 3.00 Å, and lies 0.18 Å from a site of Cd, which in the perfect crystal has 4 neighbours at a mean 2.84 Å. One P has 3 Cd at 2.47 Å and 1 Na at 2.69 Å, and lies on a site of Te, which in the perfect crystal has 4 neighbours at a mean 2.84 Å. The host's other largest moves are Cd by 0.38 Å, Cd by 0.38 Å and Cd by 0.38 Å.", "nearest_atoms_Å": ["Na -0.78 0.78 -0.78", "P 0.78 -0.78 0.78", "Cd -0.59 -2.23 2.23", "Cd 2.23 -2.23 -0.59", "Cd 2.23 0.59 2.23", "Te -2.57 -0.81 -2.57", "Te 0.81 2.57 -2.57", "Te -2.57 2.57 0.81"]}, "Bader_charges_and_volumes_in_HSE06": "Na +0.81 e and 10.5 Å³; P -0.95 e and 37.2 Å³", "elastic_dipole_eV": {"HSE06": [-2.6, -2.6, -2.6, -0.4, 0.4, -0.4], "DD-r²SCAN": [-2.9, -2.9, -2.9, -0.3, 0.3, -0.3], "r²SCAN": [-3.0, -3.0, -3.0, -0.3, 0.3, -0.3]}, "relaxation_volume_Å3": {"HSE06": -10.5, "DD-r²SCAN": -11.3, "r²SCAN": -12.0}, "relaxation_volume_with_the_Fermi_level_at_the_conduction_band_Å3": {"HSE06": -38.0, "DD-r²SCAN": -38.1, "r²SCAN": -37.5}, "slopes_of_the_formation_energy": {"meV_per_%_of_biaxial_strain": {"(0 0 1), (0 1 0), (1 0 0)": {"HSE06": 18, "DD-r²SCAN": 19, "r²SCAN": 20}}, "meV_per_%_of_strain_under_uniaxial_stress": {"[1 1 0], [1 0 -1], [0 1 1]": {"HSE06": 13, "DD-r²SCAN": 13, "r²SCAN": 13}, "[1 -1 0], [0 1 -1], [1 0 1]": {"HSE06": 5, "DD-r²SCAN": 6, "r²SCAN": 7}}}}], "levels": [{"transition": "(-1/-2)", "above_the_valence_band_eV": {"HSE06": 1.08, "DD-r²SCAN": 1.21, "r²SCAN": 0.82}, "growth_of_its_distance_from_the_valence_band_meV_per_GPa": {"HSE06": -2, "DD-r²SCAN": -3, "r²SCAN": 0}, "growth_of_its_distance_from_the_conduction_band_meV_per_GPa": {"HSE06": 88, "DD-r²SCAN": 86, "r²SCAN": 79}}], "agreement_of_the_methods": "Each of the defect's volumes and slopes has 3 methods. Of the 9 that aren't close to zero, they agree on every sign, and their range is a median 10% of the largest size.", "series_in_HSE06": {"hydrostatic_pressure": {"volume_change_%": [-1.5, 0.0, 1.5], "pressure_GPa": [0.61, 0.0, -0.57], "band_gap_eV": [1.552, 1.501, 1.45], "charge_-1": {"change_in_formation_energy_meV": [-42, 0, 33], "mean_distance_from_Na_to_its_1_nearest_P_Å": [2.887, 2.939, 2.995], "mean_distance_from_P_to_its_3_nearest_Cd_Å": [2.534, 2.546, 2.557]}, "charge_-2": {"change_in_formation_energy_meV": [-44, 0, 34], "mean_distance_from_Na_to_its_1_nearest_P_Å": [2.669, 2.687, 2.708], "mean_distance_from_P_to_its_3_nearest_Cd_Å": [2.458, 2.468, 2.476]}, "(-1/-2)_above_the_valence_band_eV": [1.076, 1.078, 1.08]}, "biaxial_strain_on_(0 0 1)_unless_another_is_named": {"strain_%": [-2.0, -1.0, 0.0, 1.0, 2.0], "stress_GPa": [-0.88, -0.43, 0.0, 0.41, 0.79], "volume_change_per_unit_strain": 0.7, "band_gap_eV": [1.487, 1.497, 1.501, 1.427, 1.356], "rise_of_the_valence_top_beyond_its_mean_slope_meV": [56, 27, 0, 48, 92], "what_spin–orbit_coupling_would_add_to_that_rise_meV": [2, 1, 0, -23, -43], "charge_-1": {"change_in_formation_energy_meV": [-109, -48, 0, -35, -72], "mean_distance_from_Na_to_its_1_nearest_P_Å": [2.889, 2.909, 2.939, 2.964, 2.992], "mean_distance_from_P_to_its_3_nearest_Cd_Å": [2.536, 2.541, 2.546, 2.551, 2.558]}, "charge_-2": {"change_in_formation_energy_meV": [-161, -75, 0, -82, -160], "mean_distance_from_Na_to_its_1_nearest_P_Å": [2.668, 2.678, 2.687, 2.697, 2.707], "mean_distance_from_P_to_its_3_nearest_Cd_Å": [2.46, 2.463, 2.468, 2.472, 2.476]}, "(-1/-2)_above_the_valence_band_eV": [1.026, 1.052, 1.078, 1.032, 0.991]}, "uniaxial_stress_along_[1 1 0]_unless_another_is_named": {"strain_%": [-1.0, 0.0, 1.0], "stress_GPa": [-0.42, 0.0, 0.41], "volume_change_per_unit_strain": 0.35, "band_gap_eV": [1.472, 1.501, 1.464], "rise_of_the_valence_top_beyond_its_mean_slope_meV": [40, 0, 24], "what_spin–orbit_coupling_would_add_to_that_rise_meV": [-18, 0, -5], "charge_-1": {"direction": ["[1 -1 0]", null, "[1 1 0]"], "change_in_formation_energy_meV": [-52, 0, -17], "mean_distance_from_Na_to_its_1_nearest_P_Å": [2.925, 2.939, 2.948], "mean_distance_from_P_to_its_3_nearest_Cd_Å": [2.544, 2.546, 2.549]}, "charge_-2": {"direction": ["[1 1 0]", null, "[1 -1 0]"], "change_in_formation_energy_meV": [-94, 0, -44], "mean_distance_from_Na_to_its_1_nearest_P_Å": [2.683, 2.687, 2.691], "mean_distance_from_P_to_its_3_nearest_Cd_Å": [2.465, 2.468, 2.469]}, "(-1/-2)_above_the_valence_band_eV": [1.036, 1.078, 1.051]}}, "run_times": ["HSE06 relaxation and search for lower states of the perfect supercell, in the DFT code (256 atoms): 171 s on one H100.", "HSE06 relaxation and search for lower states, in the DFT code, 2 runs (256 atoms): 188 s each on one H100.", "HSE06 relaxations and searches for lower states under strain of the perfect supercell, in the DFT code, 4 runs (256 atoms): 313 to 651 s each on one H100.", "HSE06 relaxations and searches for lower states under strain, in the DFT code, 2 runs (256 atoms): 1,280 to 1,416 s each on one H100.", "DD-r²SCAN relaxation and search for lower states of the perfect supercell, in the DFT code (256 atoms): 246 s on one H100.", "DD-r²SCAN relaxation and search for lower states, in the DFT code, 2 runs (256 atoms): 258 to 285 s each on one H100.", "r²SCAN relaxation and search for lower states of the perfect supercell, in the DFT code (256 atoms): 874 s on 32 vCPUs (Intel Xeon).", "r²SCAN relaxation and search for lower states, in the DFT code, 2 runs (256 atoms): 877 to 1,556 s each on 32 vCPUs (AMD EPYC 9755)."]}